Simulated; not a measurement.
{"formula": "FeNi3B2", "space_group": "Fmm2", "property": "plasma frequency and Fermi velocity", "method": {"name": "r²SCAN", "program": "The DFT code and BoltzTraP2 26.3.1", "known_error": "In our tests on 28 metals, its plasma frequencies missed the measured ones by 13% in the median and were mostly too high, most of all in the magnets Fe and FeSn, at 1.7 and 2.6 times the measured."}, "notes": ["BoltzTraP2 interpolated the bands from 621 irreducible k-points. The sums over the Fermi surface are at 300 K, without spin–orbit coupling. The plasma frequency is Drude's, unscreened. All electrons are taken to have one mean free path λ, which isn't calculated. Correlations that make electrons heavier are left out.", "These are the figures of the magnetic order that is given, and can change much with that order.", "The remaining notes are on the crystal's structure and ground state.", "r²SCAN puts the magnetic metals Cr, Fe and Co too low in energy beside many of their compounds, so one that has been made can seem unstable, most of all where that element is among its competing phases.", "r²SCAN can give a metal moments that are too large, or that the real one lacks, and can choose the wrong order."], "caution": "The crystal's structure or ground state is in some doubt; see the notes after the results.", "values": {"plasma_frequency_eV": 4.14, "rms_fermi_velocity_1e5_m_per_s": 3.08, "resistivity_times_mean_free_path_1e-16_ohm_m2": 10.8, "lowest_plasma_frequency_eV": 3.93, "highest_plasma_frequency_eV": 4.46, "resistivity_times_mean_free_path_along_best_axis_1e-16_ohm_m2": 8.92, "resistivity_times_mean_free_path_along_worst_axis_1e-16_ohm_m2": 12.4, "spin_polarisation_of_current_percent": 47}, "structure": {"cell": {"a": 4.16, "b": 7.195, "c": 7.001}, "sites": [["Fe", "4a", 0, 0, 0], ["Ni", "4a", 0, 0, 0.3314], ["Ni", "8c", 0, 0.1666, 0.6638], ["B", "8b", 0.25, 0.25, 0.4129]], "relaxed_in": "r²SCAN", "starting_structure": "a calculated one from the Open Quantum Materials Database"}, "ground_state": {"method": "r²SCAN", "program": "dft", "energy_above_hull_meV_per_atom": 49, "magnetic_order": "ferromagnetic", "kind_of_order_is_decided_in_this_method": false}, "notes_on_the_results": {"notes": ["The plasma frequency is 4.46 eV along b, 3.99 along c and 3.93 along a, with a root mean square of 4.14.", "The resistivity times λ is 8.92 × 10⁻¹⁶ Ω m² along b, 11.7 along c and 12.4 along a, with a harmonic mean of 10.8.", "The mean plasma frequency is 3.55 eV for the majority spin and 2.13 eV for the minority spin, which add in squares. In these sums the two spins have 0.15 and 0.45 states per eV and atom, with root-mean-square velocities of 5.22 and 1.83 × 10⁵ m/s. With one relaxation time, the current's spin polarisation is 47%, in favour of the majority spin.", "The remaining notes are on the crystal's structure and ground state.", "The magnetic order is undecided, since the lowest states are too close to rank with confidence."]}, "run_times": {"this_property": ["r²SCAN single point with band energies, 3 runs (6 atoms, 12×12×12 k-mesh, spin-polarised): from 18 s (bands at 320 k-points) to 22 s (bands at 621 k-points) on 16 vCPUs (AMD EPYC), summing to 60 s.", "BoltzTraP2, band interpolation and Boltzmann transport, 2 runs (6 atoms, 9 bands): 14 s (621 irreducible k-points) and 15 s (240 irreducible k-points) on 4 vCPUs (AMD EPYC).", "Together these used 18 vCPU-minutes."]}}